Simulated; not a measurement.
{"step": "MoI4* + SiH3* → MoI3* + SiH3I*", "face": "tetragonal MoSi₂(112)", "about": "Part of a network of reactions for the thermal atomic layer deposition of MoSi2 on itself. The slab was cut from the crystal at rev-vdW-DF2's lattice (a = 3.215, c = 7.867 Å), and is 8.3 Å thick, with its lowest 57% of atoms held and Si outermost. In rev-vdW-DF2 it had the lowest surface energy of 19 endings of 9 low-index faces that aren't polar, each in its smallest cell, at chemical potentials midway between those of the film's equilibria with its two neighbouring solids. In rev-vdW-DF2's tests of this slab with Cl, CO and an adatom, a finer k-mesh than the energies' moved an energy of adsorption by up to 0.02 eV (1.8%), a wider cell (where the site was the same) by 0.03 eV (2.3%), and more held layers by 0.09 eV (7.4%), where the percentages are of those energies' mean size. Its outer atoms shift off their symmetric places, in patterns that lie within 0.02 eV a cell of one another. The film is taken to be this form of the crystal, though it may grow in another, or be amorphous.", "method": "Plane-wave PAW DFT in our DFT code. rev-vdW-DF2 made the structures and vibrations, from starts that learned potentials proposed, and r²SCAN+rVV10, optB88-vdW and RPBE are single points on those structures. optB88-vdW is close kin to rev-vdW-DF2, so their agreement shows little, and RPBE has no dispersion, so it binds large fragments too weakly. A star marks what is adsorbed. Each fragment is alone in its cell on a clean face, where a film that grows is crowded and rough. Energies are electronic, with no zero-point energy unless they say so. The slab is Mo32Si80, with its lowest 64 atoms held, in a cell of 1.65 nm² by 25 Å, with a dipole correction. Its k-mesh is 2×2 shifted for structures and 2×2 shifted for energies, which are extrapolated from a Gaussian smearing of 0.2 eV. Each energy had a search for lower electronic states. rev-vdW-DF2's also tested for a magnet, and the other methods have spin only where it found one. Wavenumbers are with the slab held still, so by the reduced mass the stretch of a bond to one of its atoms is too low, by up to about half where that atom is much the lighter. Reactants and products are each at their lowest found, and apart, from runs that aren't among those timed here. For a metal complex that any cycle doses, a whole silane, H2, O2, O3 and N2O, that is only among the forms in which it lands from the gas. Atoms count as bonded within 1.22 times the sum of their covalent radii plus 0.1 Å, and hollows of different stacking aren't told apart.", "search": "The learned potential PET-MAD began 18 scans and 40 guesses with the bonds half made, and refined the lowest, which it also tried at 24 other places. Another learned potential climbed from 32 copies of the lowest tops. DFT tried 1 of the lowest paths, and a lower one may exist. Moves between sites and conformers are taken to be faster than the step. One calculator jumped between all these structures, which is the likely cause of any warning on its trajectory's energy.", "known_errors": ["Against 15 barriers of small molecules on Ru, Rh, Ir and NiAl, derived from measurements (three are those of functionals that match molecular beams, one of them RPBE), the mean absolute error was 0.41 eV (46% of the mean size) in rev-vdW-DF2, 0.50 (55%) in r²SCAN+rVV10, 0.35 (39%) in optB88-vdW and 0.16 (18%) in RPBE. On average rev-vdW-DF2 put the 7 from the gas 0.56 eV (77%) too low, the 5 splittings on the surface 0.29 eV (31%) too low and the 3 recombinations 0.28 eV (22%) too high. In rev-vdW-DF2, 29 differences between them of over 0.2 eV (0.87 on average) were 58% off, and 86% had the right sign. So rev-vdW-DF2 missed our pass mark (0.2 eV and 25%, with differences under 50% off and 85% right in sign). RPBE met it. Trends between faces are barely tested. No measured case had a halogen, a precursor or a large ligand, or was on Mo or a silicide.", "In all 26 whole reactions that were checked against tabulated enthalpies (of metal halides, carbonyls and RuO₄), all four methods put the way from the gaseous precursor to the film too far uphill, by a mean 1.6 to 1.9 eV a molecule (47% to 57% of the mean size). Their spread doesn't show this error, and how it's shared among the steps is unknown.", "A random 162 steps were searched again on PET-MAD alone, about three times as hard and from another seed. In rev-vdW-DF2 its top was over 0.1 eV lower (about 14% of a typical barrier) in 24, and that much higher in 11. Only 10 of the lower ones were converged saddles that lead to the products, and those were at most 0.5 eV lower.", "As a test of the program alone, VASP made r²SCAN+rVV10 single points on the same structures for 1099 steps of smaller fragments without spin. Its barriers differed from our DFT code's by a mean 0.004 eV (0.6% of their mean size), and by at most 0.03."], "outcome": "On the lowest proposed path DFT found no saddle, and its start relaxed straight to the products. The top is no stationary point: DFT relaxed it with its reacting coordinates held where PET-MAD's path was highest, and with springs on any other bond within the adsorbate that was about to part.", "top_above_the_reactants_eV": {"r²SCAN+rVV10": 0.42, "optB88-vdW": 0.45, "RPBE": 0.61}, "reaction_energy_eV": {"rev-vdW-DF2": -0.69, "r²SCAN+rVV10": -0.61, "optB88-vdW": -0.55, "RPBE": -0.83, "range": "0.28 eV, 42% of their mean size (0.14 eV without RPBE)", "signs": "agree"}, "rates": {"about": "By transition-state theory, at kT/h over the highest in free energy of the top and the two sides, with no tunnelling, diffusion or count of equivalent paths. Where two fragments meet, a constant is per site, and is to be multiplied by both coverages. The adsorbate's atoms vibrate harmonically on a rigid slab, with imaginary modes and those under 50 cm⁻¹ raised to that, which understates the entropy of what is loosely bound.", "°C": [200, 300, 400], "forward": {"rev-vdW-DF2_zero_point_change_to_the_top_eV": 0.0, "rev-vdW-DF2_prefactor_over_the_top_at_300_°C_per_s": "1.0e+11", "log10_rate_constant_per_s": {"rev-vdW-DF2": [8.1, 8.6, 8.9], "r²SCAN+rVV10": [6.6, 7.3, 7.8], "optB88-vdW": [6.3, 7.1, 7.6], "RPBE": [4.6, 5.7, 6.4], "range": [3.5, 2.9, 2.5], "range_without_RPBE": [1.8, 1.5, 1.3]}}, "backward": {"rev-vdW-DF2_zero_point_change_to_the_top_eV": -0.03, "rev-vdW-DF2_prefactor_over_the_top_at_300_°C_per_s": "1.1e+11", "log10_rate_constant_per_s": {"rev-vdW-DF2": [1.1, 2.8, 4.0], "r²SCAN+rVV10": [0.4, 2.2, 3.5], "optB88-vdW": [0.7, 2.5, 3.7], "RPBE": [-4.0, -1.4, 0.5], "range": [5.1, 4.2, 3.5], "range_without_RPBE": [0.7, 0.6, 0.5]}}}, "in_rev-vdW-DF2": {"apart": {"MoI4*": "Mo to 1 Mo and 2 Si; I to 1 Si (×4)", "SiH3*": "Si to 1 Si", "MoI3*": "Mo to 2 Mo and 5 Si; I to 1 Si (×2); I to 2 Si", "SiH3I*": "no bond to the slab"}, "along_the_path": {"top": {"eV_against_the_top_on_the_structures_mesh": 0.0, "parting_Mo1–I2_Å": 3.29, "forming_I2–Si6_Å": 3.48, "bonded": "Mo to 1 Mo and 3 Si; I to 1 Si (×4); Si to 1 Mo and 1 Si; H to 1 Si"}, "after": {"eV_against_the_top_on_the_structures_mesh": -2.17, "parting_Mo1–I2_Å": 4.4, "forming_I2–Si6_Å": 3.08, "bonded": "Mo to 2 Mo and 5 Si; I to 1 Si (×4); Si to 1 Mo and 2 Si; H to 1 Si"}}, "at_the_top": {"bonds_to_the_slab_Å": {"Mo1–Si(s)": [2.47, 2.63, 2.93], "Mo1–Mo(s)": [2.5], "I2–Si(s)": [2.77], "I3–Si(s)": [2.66], "I4–Si(s)": [2.69], "I5–Si(s)": [2.68], "Si6–Mo(s)": [2.52], "Si6–Si(s)": [2.56], "H9–Si(s)": [1.66]}, "own_bonds_Å": {"Mo1–I2": 3.29, "Mo1–I3": 3.07, "Mo1–I4": 2.98, "Mo1–I5": 2.81, "Si6–H7": 1.5, "Si6–H8": 1.49, "Si6–H9": 1.73}, "bader_charge_e": -1.17, "bader_charges_e": {"Mo1": 0.57, "I2": -0.35, "I3": -0.38, "I4": -0.36, "I5": -0.33, "Si6": 1.62, "H7": -0.63, "H8": -0.63, "H9": -0.69}, "work_function_eV": {"clean": 4.59, "with_it": 4.7}, "largest_move_of_a_slab_atom_Å": 0.27, "wavenumbers_cm-1": "37i 29 37 45 57 66 69 81 82 91 95 104 106 138 175 203 206 284 458 505 573 742 893 1121 1439 2096 2128", "structure_Å": "Mo1 0.00 0.00 1.21; I2 -2.99 0.19 2.58; I3 2.60 0.27 2.81; I4 -0.24 2.71 2.44; I5 -0.06 -2.38 2.69; Si6 -6.08 -0.95 1.45; H7 -6.77 0.01 2.38; H8 -5.14 -1.80 2.25; H9 -7.26 -2.21 1.62; Mo(s) 0.59 -0.73 -1.11; Si(s) -1.83 0.23 -0.43; Si(s) -0.83 -2.59 0.13; Si(s) 2.33 0.68 0.20; Si(s) -4.09 0.73 0.10; Si(s) -0.89 3.77 0.05; Mo(s) -5.89 -0.70 -1.04; Si(s) -7.28 -2.73 0.05"}}, "notes": ["SiH3I* is taken as it lands from the gas, with no full bond from its Si to the slab. A form with one may be much lower, and may be the one in which it lands on another face.", "Whatever has over nine atoms other than H, or touched its own image, is in a wider cell than the rest. Each energy is taken against its own cell's clean slab.", "Past the top further bonds part, to give MoI2* + SiH3I* + I*, so the path doesn't end at the equation's products, and any backward rate follows only from detailed balance."], "run_times": ["a search for a fragment's poses with the learned potential PET-MAD (117 atoms): 1,481 s on 16 vCPUs (AMD EPYC).", "a search for a step's saddles with the learned potential PET-MAD (121 atoms): 3,108 s on 16 vCPUs (Intel Xeon).", "rev-vdW-DF2 search for a saddle and its ends in our DFT code, with the learned potential PET-MAD choosing the steps, 2 runs (121 atoms): 2,596 to 3,439 s each on 16 vCPUs (Intel Xeon).", "rev-vdW-DF2 relaxation of a slab in our DFT code (112 atoms): 64 s on 16 vCPUs (AMD EPYC).", "rev-vdW-DF2 single point on a slab in our DFT code, with a search for lower electronic states, 3 runs (112 to 121 atoms): 43 to 190 s each on 16 vCPUs (AMD EPYC).", "r²SCAN+rVV10 single point on a slab in our DFT code, with a search for lower electronic states, 2 runs (112 to 121 atoms): 109 to 200 s each on 16 vCPUs (AMD EPYC, Intel Xeon).", "optB88-vdW single point on a slab in our DFT code, with a search for lower electronic states, 2 runs (112 to 121 atoms): 40 to 53 s each on 16 vCPUs (AMD EPYC, Intel Xeon).", "RPBE single point on a slab in our DFT code, with a search for lower electronic states, 2 runs (112 to 121 atoms): 31 s each on 16 vCPUs (AMD EPYC).", "searches for saddles and their ends with a learned potential, and not DFT (121 atoms): 38 s on one shared H100.", "rev-vdW-DF2 force constants of an adsorbate by finite differences in our DFT code, 2 runs (121 atoms): 464 to 561 s each on 16 vCPUs (AMD EPYC)."]}